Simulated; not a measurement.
{"formula": "La6Ir2Te3Se", "space_group": "C2/m", "property": "surface energy and work function", "of": {"face": "(1 0 0)", "terminations": ["La, with TeSe at 0.33 Å beneath it as cut", "Te, with LaIr at 0.16 Å beneath it as cut"]}, "method": {"name": "r²SCAN+rVV10 on a slab", "program": "dft", "known_error": "In our r²SCAN tests, work functions were 0.2 eV too low on average and up to 0.7 (37 faces of 16 crystals), and five elements' mean surface energies within 21% of measurement; compounds' are untested."}, "notes": ["The surface stress is rough: in our test on one face of a metal, it went from 0.8 to 1.9 N/m with the mesh and the thickness.", "The cut breaks 5.1 La–Te (3.31 to 3.33 Å), 2.5 La–Ir (2.79 Å) and 2.5 La–Se (3.15 Å) bonds per nm², for the two new faces together.", "The slab's two sides differ, so its energy and stress are their means, and any pair of numbers is in the order of the terminations.", "The slab is bare and stoichiometric. A learned potential (PET-OMat) chose its cut and starting positions, from which r²SCAN+rVV10 relaxed it, with its middle held. A reconstruction may have been missed, and no other thickness was tried.", "The values leave out spin–orbit coupling."], "structure": {"cell": {"a": 19.5, "b": 4.32, "c": 9.132, "beta": 106.7}, "sites": [["La", "4i", 0.1682, 0, 0.6207], ["La", "4i", 0.1772, 0, 0.065], ["La", "4i", 0.4821, 0, 0.2488], ["Ir", "4i", 0.3328, 0, 0.1653], ["Te", "2a", 0, 0, 0], ["Te", "4i", 0.3411, 0, 0.6601], ["Se", "2c", 0, 0, 0.5]], "relaxed_in": "r²SCAN+rVV10", "starting_structure": "a calculated one from the Alexandria database", "slab": {"atoms": 24, "thickness_A": 18.7, "surface_cell": {"a": 4.32, "b": 9.13, "gamma": 90.0}}}, "values": {"mean_surface_energy_J_per_m2": 0.71, "work_function_eV": [2.54, 3.3], "mean_tensile_surface_stress_averaged_over_directions_N_per_m": 1.1, "outer_atoms_move_out_from_slab_middle_A": [{"La": -0.32}, {"Te": 0.06}]}, "ground_state": {"method": "r²SCAN+rVV10", "program": "dft", "energy_above_hull_meV_per_atom": 0, "magnetic_order": "none"}, "run_times": {"this_property": ["The learned potential PET-OMat, first guess at the structure, which DFT may not use (12 atoms): 10 s on 4 vCPUs (AMD EPYC).", "The learned potential PET-OMat, screening and relaxations of candidate slabs, 3 runs (at most 112 atoms): from 53 s (1 face) to 4.3 min (16 faces) on 16 vCPUs (AMD EPYC), summing to 6.5 min.", "r²SCAN+rVV10 relaxation in a fixed cell, 5 runs (cell with vacuum): from 65 s (24 atoms, 36 k-points, 5 steps) to 4.8 min (48 atoms, 20 k-points, 5 steps) on 16 vCPUs, summing to 14 min.", "r²SCAN+rVV10 single point, 10 runs: from 50 s (12 atoms, 585 k-points) to 4.3 min (48 atoms, 42 k-points, cell with vacuum) on 16 vCPUs, summing to 24 min.", "Together these used 12 vCPU-hours.", "These runs were for 5 cuts of its faces together."]}}